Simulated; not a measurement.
{"formula": "La4GeBiS2", "space_group": "P2/m", "property": "electric field gradients and quadrupole couplings", "method": {"name": "r²SCAN+rVV10", "program": "dft", "known_error": "In our tests on 74 crystals, 83 quadrupole couplings of various elements lay typically 10% from the measured ones, and within 25% four times in five, though small ones can be far off."}, "notes": ["The gradients are for atoms at rest. Vzz is the tensor's principal value of largest size. A coupling is the size of eQVzz/h, for the isotope's tabulated quadrupole moment Q (Stone, IAEA, INDC(NDS)-0833, 2021, and for Bi arXiv:2503.19488). A site's number counts its element's sites in the structure's order. The gradients are calculated with harder PAW data than usual, which can change the gradients at elements other than Bi by about a tenth.", "Spin–orbit coupling is left out, which can move the gradients at and beside Bi. In our tests it moved some heavy elements' by next to nothing, and Bi's in Bi₂Se₃ by over half."], "caution": "Some of these results are doubtful; see the notes after them.", "values": {"sites": {"La1": {"Vzz_1e21_V_per_m2": 2.13, "asymmetry": 0.4, "isotope": "139La", "quadrupole_coupling_size_MHz": 10.6, "highest_NQR_line_MHz": 2.24}, "La2": {"Vzz_1e21_V_per_m2": 2.44, "asymmetry": 0.35, "isotope": "139La", "quadrupole_coupling_size_MHz": 12.1, "highest_NQR_line_MHz": 2.57}, "Ge": {"Vzz_1e21_V_per_m2": 1.1, "asymmetry": 0.53, "isotope": "73Ge", "quadrupole_coupling_size_MHz": 5.21, "highest_NQR_line_MHz": 0.848}, "Bi": {"Vzz_1e21_V_per_m2": 4.99, "asymmetry": 0.94, "Vzz_axis": "at 52° to its shortest bond (to La)", "isotope": "209Bi", "quadrupole_coupling_size_MHz": 50.9, "highest_NQR_line_MHz": 7.85}, "S1": {"Vzz_1e21_V_per_m2": -1.27, "asymmetry": 0.15, "isotope": "33S", "quadrupole_coupling_size_MHz": 2.13, "highest_NQR_line_MHz": 1.07}, "S2": {"Vzz_1e21_V_per_m2": -1.62, "asymmetry": 0.36, "isotope": "33S", "quadrupole_coupling_size_MHz": 2.71, "highest_NQR_line_MHz": 1.39}}}, "structure": {"cell": {"a": 7.466, "b": 4.384, "c": 7.646, "beta": 109.76}, "sites": [["La", "2m", 0.2633, 0, 0.7668], ["La", "2n", 0.256, 0.5, 0.2415], ["Ge", "1a", 0, 0, 0], ["Bi", "1f", 0, 0.5, 0.5], ["S", "1e", 0.5, 0.5, 0], ["S", "1g", 0.5, 0, 0.5]], "relaxed_in": "r²SCAN+rVV10", "starting_structure": "a calculated one from the Alexandria database"}, "ground_state": {"method": "r²SCAN+rVV10", "program": "dft", "energy_above_hull_meV_per_atom": 72, "magnetic_order": "none"}, "notes_on_the_results": {"notes": ["At Bi, a coarser mesh of k-points changes the gradient by 5%.", "By Löwdin's projections, Bi's p orbital along the axis of Vzz holds 1.27 electrons, and the two across it 1.25 each on average. These counts move charge from anions to cations, so they compare only between sites with like neighbours, and to about 0.03 electron. In our tests an imbalance of under 0.2 electron followed the gradient poorly.", "At La1, La2, Ge, S1 and S2, a coarser mesh of k-points may change the gradient by up to a quarter, or by 0.04 × 10²¹ V/m² where it is small.", "Where the asymmetry is near 1, Vzz's sign and axis say little."]}, "run_times": {"this_property": ["r²SCAN+rVV10 single point with electric field gradients, 2 runs (8 atoms, 800 eV cutoff): 63 s (864 k-points) and 76 s (1,760 k-points) on 16 vCPUs (AMD EPYC).", "r²SCAN+rVV10 single point (8 atoms, 384 k-points): 17 s on 16 vCPUs (AMD EPYC).", "Together these used 42 vCPU-minutes."]}}